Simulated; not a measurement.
{"formula": "MgAl2Te2Se2", "space_group": "C2", "property": "Seebeck coefficient against doping and temperature", "of": {"carriers": "holes"}, "method": {"name": "Boltzmann equation at a constant relaxation time, on r²SCAN's bands with spin–orbit coupling and without rVV10", "program": "The DFT code and BoltzTraP2 26.3.1", "known_error": "In our only tests with gaps over 1 eV in r²SCAN, on three oxides and TiCoSb, whose gaps reach 2.2 eV, it fell short of all 14 measured coefficients, typically by a third."}, "notes": ["BoltzTraP2 interpolated the bands from 402 k-points that symmetry leaves distinct, and misses further points near the edges by about 1 meV.", "Each mass is that of one parabolic band with as many holes and the same conductivity or Seebeck coefficient.", "While one sign of carrier conducts, the coefficient depends on how the relaxation time changes with energy, and not on its length. The second set of values has scattering in proportion to the density of states, which in doped crystals missed measurements by more, nearly always falling short, and sometimes had the wrong sign.", "The highest power factor is sought among the dopings of 10¹⁷ to 10²¹ per cm³ that give the coefficient the carriers' own sign, and leave the Fermi level within 0.5 eV of the gap.", "Doping only moves the Fermi level in the static crystal's bands, which is crude at 10²¹ per cm³. Phonon drag and polarons are left out, and whether the crystal can be so doped or so heated isn't calculated.", "The remaining notes are on the crystal's structure and ground state.", "The gap in r²SCAN+rVV10 is typically 20 to 30% too narrow, by our tests.", "With spin–orbit coupling a gap in r²SCAN+rVV10 is usually too narrow, so it needn't be nearer the real one than the gap without."], "caution": "Some of these results are doubtful; see the notes after them.", "values": {"net_doping_per_cm3": [1e+18, 1e+19, 1e+20, 1e+21], "seebeck_coefficient_microvolt_per_K": {"300 K": [568, 376, 217, 78], "600 K": [696, 498, 304, 120], "900 K": [736, 538, 341, 146]}, "seebeck_coefficient_with_scattering_by_density_of_states_microvolt_per_K": {"300 K": [420, 229, 78, 62], "600 K": [579, 382, 200, 83], "900 K": [659, 461, 269, 106]}, "seebeck_coefficient_by_axis_microvolt_per_K": {"best conducting": {"300 K": [578, 386, 224, 80], "600 K": [700, 502, 307, 119], "900 K": [736, 538, 340, 143]}, "second": {"300 K": [521, 329, 170, 67], "600 K": [662, 465, 275, 114], "900 K": [726, 528, 333, 154]}, "third": {"300 K": [529, 338, 184, 72], "600 K": [683, 486, 297, 141], "900 K": [760, 562, 367, 192]}}, "conductivity_over_relaxation_time_1e18_per_ohm_m_s": {"300 K": [0.04, 0.39, 3.5, 28], "600 K": [0.03, 0.29, 2.9, 24], "900 K": [0.024, 0.24, 2.4, 21]}, "conductivity_over_relaxation_time_by_axis_1e18_per_ohm_m_s": {"best conducting": {"300 K": [0.097, 0.96, 8.9, 75], "600 K": [0.077, 0.77, 7.5, 65], "900 K": [0.064, 0.64, 6.3, 55]}, "second": {"300 K": [0.015, 0.15, 1.1, 5.9], "600 K": [0.0081, 0.08, 0.75, 5.3], "900 K": [0.006, 0.06, 0.58, 4.8]}, "third": {"300 K": [0.0061, 0.058, 0.46, 2.7], "600 K": [0.0035, 0.035, 0.33, 2.7], "900 K": [0.003, 0.03, 0.29, 2.7]}}, "fermi_level_below_the_valence_band_top_eV": {"300 K": [-0.09, -0.03, 0.04, 0.15], "600 K": [-0.27, -0.15, -0.02, 0.13], "900 K": [-0.47, -0.29, -0.11, 0.1]}, "conductivity_mass_in_electron_masses": {"300 K": [0.71, 0.72, 0.8, 1.0], "600 K": [0.95, 0.96, 0.98, 1.2], "900 K": [1.2, 1.2, 1.2, 1.3]}, "seebeck_mass_in_electron_masses": {"300 K": [1.8, 1.9, 2.4, 2.7], "600 K": [2.4, 2.4, 2.4, 2.2], "900 K": [2.2, 2.2, 2.2, 1.9]}, "highest_power_factor_over_relaxation_time_1e10_W_per_m_K2_s": {"300 K": 24, "600 K": 41, "900 K": 47}, "doping_at_that_power_factor_per_cm3": {"300 K": 4e+20, "600 K": 5e+20, "900 K": 6e+20}, "seebeck_coefficient_at_that_power_factor_microvolt_per_K": {"300 K": 133, "600 K": 172, "900 K": 185}, "gap_of_these_bands_eV": 2.34}, "structure": {"cell": {"a": 8.35, "b": 11.125, "c": 5.927, "beta": 133.2}, "sites": [["Mg", "2a", 0, 0, 0], ["Al", "2a", 0, 0.4936, 0], ["Al", "2b", 0, 0.7287, 0.5], ["Te", "4c", 0.2256, 0.3515, 0.4817], ["Se", "4c", 0.2258, 0.6212, 0.984]], "relaxed_in": "r²SCAN+rVV10", "starting_structure": "a calculated one from the Open Quantum Materials Database"}, "ground_state": {"method": "r²SCAN+rVV10", "program": "dft", "energy_above_hull_meV_per_atom": 14, "magnetic_order": "none"}, "notes_on_the_results": {"notes": ["The bands have a gap of 2.34 eV, against a gap of 2.46 eV without spin–orbit coupling.", "Within 0.3 eV of their top, the valence bands have maxima at Γ (one valley), at the zone-boundary point k = (1, 0, −0.5) (one valley, 0.06 eV lower), at the zone-boundary point k = (0, 0, 0.5) (one valley, in one spin–orbit branch, 0.10 eV lower) and at Γ (one valley, 0.23 eV lower). Here k is in the reciprocal axes of the conventional cell. Valleys with a barrier of under 15 meV between them count as one. Where the coupling parts the spins, a valley that is named for a point may lie beside it.", "The values without an axis are for grains of all orientations side by side. In so low a symmetry the axes are the conductivity's principal ones, which are found anew at each doping and temperature. It can conduct under 5% as well along the third as it does at best, so the coefficient there is of little use."]}, "run_times": {"this_property": ["r²SCAN single point, 2 runs (7 atoms): 9 s (48 k-points) and 16 s (200 k-points) on 4 vCPUs (AMD EPYC).", "r²SCAN single point with band energies, 2 runs (7 atoms, 48 k-points): 14 s (bands at 25 k-points) and 22 s (bands at 110 k-points) on 4 vCPUs (AMD EPYC).", "r²SCAN+SOC single point with band energies, 3 runs (7 atoms, 48 k-points): from 25 s (bands at 65 k-points) to 34 s (bands at 178 k-points) on 16 vCPUs, summing to 89 s.", "BoltzTraP2, band interpolation and Boltzmann transport (7 atoms, 16 bands, 402 irreducible k-points): 7 s on 4 vCPUs (AMD EPYC).", "BoltzTraP2, band interpolation and search for valleys (7 atoms, 16 bands, 402 irreducible k-points): 4 s on 4 vCPUs (AMD EPYC).", "Together these used 29 vCPU-minutes."]}}